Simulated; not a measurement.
{"formula": "Ho4Zn5Ge6", "space_group": "Cmc2_1", "property": "electric field gradients and quadrupole couplings", "method": {"name": "r²SCAN", "program": "our DFT code", "known_error": "In our tests on 74 crystals, 83 quadrupole couplings of various elements lay typically 10% from the measured ones, and within 25% four times in five, though small ones can be far off."}, "notes": ["The gradients are for atoms at rest. Vzz is the tensor's principal value of largest size. A coupling is the size of eQVzz/h, for the isotope's tabulated quadrupole moment Q (Stone, IAEA, INDC(NDS)-0833, 2021). A site's number counts its element's sites in the structure's order.", "In our tests on five metals of lanthanides with 4f in the core, each relaxed in both codes, our DFT code's and VASP's gradients at atoms other than the lanthanide and Pt differed by up to a quarter, and small ones and their asymmetries by more.", "Any hyperfine field from the 4f moments of Ho is left out.", "The remaining notes are on the crystal's structure and ground state.", "Ho is calculated as trivalent, with its 4f electrons held in the core, so their moment and levels are left out. Its PAW file is pslibrary's, regenerated with an added f projector that was set by agreement with VASP."], "caution": "Some of these results are doubtful; see the notes after them.", "structure": {"cell": {"a": 4.193, "b": 18.392, "c": 15.193}, "sites": [["Ho", "4a", 0, 0.0174, 0], ["Ho", "4a", 0, 0.032, 0.2625], ["Ho", "4a", 0, 0.1688, 0.8037], ["Ho", "4a", 0, 0.1758, 0.445], ["Zn", "4a", 0, 0.1509, 0.1268], ["Zn", "4a", 0, 0.3, 0.1249], ["Zn", "4a", 0, 0.3455, 0.7721], ["Zn", "4a", 0, 0.3503, 0.4813], ["Zn", "4a", 0, 0.4341, 0.1846], ["Ge", "4a", 0, 0.1134, 0.618], ["Ge", "4a", 0, 0.2221, 0.9872], ["Ge", "4a", 0, 0.2266, 0.2646], ["Ge", "4a", 0, 0.4313, 0.9048], ["Ge", "4a", 0, 0.4335, 0.6289], ["Ge", "4a", 0, 0.4397, 0.3541]], "relaxed_in": "r²SCAN", "starting_structure": "a calculated one from the Materials Project"}, "values": {"sites": {"Ho1": {"Vzz_1e21_V_per_m2": null}, "Ho2": {"Vzz_1e21_V_per_m2": null}, "Ho3": {"Vzz_1e21_V_per_m2": null}, "Ho4": {"Vzz_1e21_V_per_m2": null}, "Zn1": {"Vzz_1e21_V_per_m2": 3.59, "asymmetry": 0.19, "Vzz_axis": "along a", "isotope": "67Zn", "quadrupole_coupling_size_MHz": 10.6, "highest_NQR_line_MHz": 3.15}, "Zn2": {"Vzz_1e21_V_per_m2": -1.95, "asymmetry": 0.84, "Vzz_axis": "along c", "isotope": "67Zn", "quadrupole_coupling_size_MHz": 5.76, "highest_NQR_line_MHz": 1.56}, "Zn3": {"Vzz_1e21_V_per_m2": 4.1, "asymmetry": 0.08, "Vzz_axis": "at 90° to its shortest bond (to Ge)", "isotope": "67Zn", "quadrupole_coupling_size_MHz": 12.1, "highest_NQR_line_MHz": 3.62}, "Zn4": {"Vzz_1e21_V_per_m2": 4.19, "asymmetry": 0.19, "Vzz_axis": "at 88° to its shortest bond (to Ge)", "isotope": "67Zn", "quadrupole_coupling_size_MHz": 12.4, "highest_NQR_line_MHz": 3.68}, "Zn5": {"Vzz_1e21_V_per_m2": 3.04, "asymmetry": 0.9, "Vzz_axis": "at 80° to its shortest bond (to Ge)", "isotope": "67Zn", "quadrupole_coupling_size_MHz": 8.98, "highest_NQR_line_MHz": 2.41}, "Ge1": {"Vzz_1e21_V_per_m2": -8.06, "asymmetry": 0.56, "isotope": "73Ge", "quadrupole_coupling_size_MHz": 38.2, "highest_NQR_line_MHz": 6.21}, "Ge2": {"Vzz_1e21_V_per_m2": 3.21, "asymmetry": 0.43, "isotope": "73Ge", "quadrupole_coupling_size_MHz": 15.2, "highest_NQR_line_MHz": 2.49}, "Ge3": {"Vzz_1e21_V_per_m2": 3.45, "asymmetry": 0.21, "isotope": "73Ge", "quadrupole_coupling_size_MHz": 16.3, "highest_NQR_line_MHz": 2.71}, "Ge4": {"Vzz_1e21_V_per_m2": 8.6, "asymmetry": 0.79, "isotope": "73Ge", "quadrupole_coupling_size_MHz": 40.8, "highest_NQR_line_MHz": 6.44}, "Ge5": {"Vzz_1e21_V_per_m2": 5.49, "asymmetry": 0.21, "isotope": "73Ge", "quadrupole_coupling_size_MHz": 26.0, "highest_NQR_line_MHz": 4.32}, "Ge6": {"Vzz_1e21_V_per_m2": -7.25, "asymmetry": 0.64, "isotope": "73Ge", "quadrupole_coupling_size_MHz": 34.4, "highest_NQR_line_MHz": 5.53}}}, "ground_state": {"method": "r²SCAN", "program": "our DFT code", "energy_above_hull_meV_per_atom": 0, "magnetic_order_without_4f_moments": "none"}, "notes_on_the_results": {"notes": ["In 10²¹ V/m², Vzz comes out as −4.21 (asymmetry 0.85) at Ho1, +6.01 (asymmetry 0.01) at Ho2, −4.67 (asymmetry 0.21) at Ho3 and −5.97 (asymmetry 0.53) at Ho4. That isn't given as a value, since the 4f electrons are frozen as a round shell, which leaves out their own gradient.", "At Ge1, Ge2, Ge3, Ge4, Ge5 and Ge6, a coarser mesh of k-points may change the gradient by up to a quarter, or by 0.04 × 10²¹ V/m² where it is small.", "Where the asymmetry is near 1, Vzz's sign and axis say little."]}, "run_times": {"this_property": ["Our DFT code, r²SCAN single point with electric field gradients, 2 runs (30 atoms): 45 s (120 k-points) and 79 s (180 k-points) on 16 vCPUs."]}}